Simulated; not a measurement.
{"formula": "BaSrRhP", "space_group": "Amm2", "property": "band gap", "method": {"name": "HSE06, without phonons or spin–orbit coupling, but for the values that name the coupling", "program": "dft", "known_error": "In our tests on 13 compounds of Ru, Rh or Os without moments, to which it gave under 2.3 eV, HSE06's gap was always wider than the measured one, by 0.35 eV on average."}, "notes": ["HSE06's band edges were sought on its k-mesh, at points where the ground state's bands lie at or near their edges, and where its own levels pointed to a narrower gap. So a place that symmetry doesn't fix is usually taken from those bands, and is only rough.", "The change that spin–orbit coupling makes to the gap is from HSE06 made self-consistent with it.", "Coordinates of k are in the reciprocal axes of the conventional cell."], "caution": "The crystal's structure or ground state is in some doubt; see the notes after the results.", "values": {"band_gap_eV": 0.15, "gap_type": "indirect", "valence_top_at": "Γ", "conduction_bottom_at": "near k = (0, 0.4, 0)", "least_direct_gap_eV": 0.45, "least_direct_gap_at": "Γ", "band_gap_with_spin_orbit_eV": 0.12, "least_direct_gap_with_spin_orbit_eV": 0.47}, "structure": {"cell": {"a": 4.543, "b": 4.72, "c": 9.896}, "sites": [["Ba", "2a", 0, 0, 0], ["Sr", "2b", 0.5, 0, 0.2981], ["Rh", "2a", 0, 0, 0.6977], ["P", "2b", 0.5, 0, 0.614]], "relaxed_in": "r²SCAN+rVV10", "starting_structure": "a calculated one from the Alexandria database"}, "ground_state": {"method": "r²SCAN+rVV10", "program": "dft", "energy_above_hull_meV_per_atom": 35, "band_gap_eV": 0.0, "magnetic_order": "none"}, "notes_on_the_results": {"notes": ["The remaining notes are on the crystal's structure and ground state.", "The ground state's bands, in r²SCAN+rVV10, touch or overlap only slightly, and that functional can close a real gap."]}, "run_times": {"this_property": ["HSE06 single point with band energies, 2 runs (4 atoms, 162 k-points): 10 s (bands at 8 k-points) and 12 s (bands at 4 k-points) on 16 vCPUs.", "r²SCAN+SOC single point with band energies (4 atoms, 256 k-points, with a search for the band edges over many further k-points): 16 s on 16 vCPUs (Intel Xeon).", "HSE06+SOC single point with band energies, 2 runs (4 atoms, 162 k-points): 55 s (bands at 4 k-points) and 64 s (bands at 2 k-points) on 16 vCPUs.", "r²SCAN single point, 2 runs (4 atoms): 5 s (96 k-points) and 17 s (2,000 k-points) on 4 vCPUs (AMD EPYC).", "r²SCAN single point with band energies, 3 runs (4 atoms, 432 k-points): from 18 s (bands at 11 k-points) to 33 s (bands at 335 k-points) on 4 vCPUs (Intel Xeon), summing to 69 s.", "r²SCAN single point with band energies (4 atoms, 432 k-points, bands at 1,145 k-points): 12 s on 16 vCPUs (Intel Xeon).", "Together these used 51 vCPU-minutes."]}}